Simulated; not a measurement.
{"formula": "La2Pt4ZnGe3", "space_group": "P-4m2", "property": "orbital make-up of the electronic states", "method": {"name": "r²SCAN, with Löwdin's projections of the states", "program": "our DFT code", "known_error": "In our tests on 61 crystals, our DFT code and VASP agreed within 0.05 eV on a centre and 1 point on a share nine times in ten, but another choice of orbitals often changes a share by 10 to 60% of itself, and typically moves a centre by 0.1 eV, or by 0.3 for an early metal's d and 0.7 for a metal's p."}, "notes": ["Our DFT code projects the states on free atoms' orbitals, made orthogonal by Löwdin's method, and our own script averages over energy, so counts and shares are approximate.", "A shell's centre is the mean energy of the middle 80% of its filled states, over all its element's atoms, and its marks are the means around their 10% and 90% points. Its count includes its share of the bonds, so a formally empty shell has one too.", "In our tests against measurement (in arXiv:1505.05245 and arXiv:2007.11150), r²SCAN put the d states of Zn and Cd 1.6 to 3.2 eV too high.", "Energies are from the Fermi level, and states are counted down to −12 eV, or −17 for La 5d, Zn 3d, Ge 4s and Ge 4p. A shell may have gaps between its marks, so its centre is a mean and needn't be a level. Weight in a distant band can pull a mark far out, and the centre too.", "Densities of states are of both spins, and are converged to about 5%, except beside narrow peaks and in dips. Those at the Fermi level are averaged over about 0.1 eV, so beside a steep edge they take in its tail.", "The rest of the states lies in shells that aren't named, such as most elements' outer s, or in no orbital, as between the atoms. Most metals' empty p shells aren't projected on, so their neighbours' counts and shares take in part of that weight.", "The d shell of La is wide enough to take in part of the neighbours' states, so its weight in the filled states and at the Fermi level can be too high.", "The f shell of La is empty in the free atom, so its count is mixed in from other states, and its weight in the filled states and at the Fermi level depends much on the projection.", "These states are calculated without spin–orbit coupling, which would split Pt 5d."], "structure": {"cell": {"a": 4.372, "c": 10.139}, "sites": [["La", "2g", 0, 0.5, 0.254], ["Pt", "1a", 0, 0, 0], ["Pt", "1b", 0.5, 0.5, 0], ["Pt", "2g", 0, 0.5, 0.6271], ["Zn", "1c", 0.5, 0.5, 0.5], ["Ge", "1d", 0, 0, 0.5], ["Ge", "2g", 0, 0.5, 0.871]], "relaxed_in": "r²SCAN", "starting_structure": "a calculated one from the Alexandria database"}, "values": {"filled_shells": {"La 5d": {"electrons_per_atom": 2.2, "centre_eV": -2.81, "lower_mark_eV": -7.8, "upper_mark_eV": -0.3}, "La 4f": {"electrons_per_atom": 0.2, "centre_eV": -2.2, "lower_mark_eV": -5.4, "upper_mark_eV": -0.3}, "Pt 5d": {"electrons_per_atom": 9.0, "centre_eV": -3.74, "lower_mark_eV": -5.6, "upper_mark_eV": -2.0}, "Zn 3d": {"electrons_per_atom": 10.0, "centre_eV": -7.53, "lower_mark_eV": -7.6, "upper_mark_eV": -6.8}, "Ge 4s": {"electrons_per_atom": 1.4, "centre_eV": -9.25, "lower_mark_eV": -10.5, "upper_mark_eV": -2.9}, "Ge 4p": {"electrons_per_atom": 2.9, "centre_eV": -3.72, "lower_mark_eV": -6.2, "upper_mark_eV": -0.6}}, "states_at_the_fermi_level_per_eV_per_atom": 0.49, "mean_states_per_eV_per_atom_in_ranges_from_the_fermi_level": {"−1.5 to 0 eV": 0.5, "−0.3 to 0 eV": 0.47, "0 to 0.3 eV": 0.58, "0 to 1.5 eV": 0.42}, "shares_at_the_fermi_level_percent": {"La 5d": 29, "Pt 5d": 26, "Ge 4p": 24, "La 4f": 3, "Ge 4s": 2, "the rest": 16}, "states_at_the_fermi_level_per_eV_per_atom_of_its_element": {"La 5d": 0.71, "La 4f": 0.079, "Pt 5d": 0.32, "Zn 3d": 0.01, "Ge 4s": 0.029, "Ge 4p": 0.4}}, "ground_state": {"method": "r²SCAN", "program": "our DFT code", "energy_above_hull_meV_per_atom": 0, "magnetic_order": "none"}, "notes_on_the_results": {"notes": ["Within 1.5 eV of the Fermi level the density of states, per eV and atom and averaged over about 0.1 eV, is highest (0.84) at −0.55 eV. It stays above half of that from −0.97 to +0.58 eV. Within 1.5 eV of the Fermi level it is lowest (0.29) at the upper end of that range."]}, "run_times": {"this_property": ["Our DFT code, r²SCAN single point with density of states (10 atoms, 256 k-points, 1,575-point k-mesh for the density of states): 31 s on 16 vCPUs (AMD EPYC)."]}}